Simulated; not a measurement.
{"formula": "Rb2AgSnBr5", "space_group": "Cmc2_1", "property": "electric field gradients and quadrupole couplings", "method": {"name": "r²SCAN+rVV10", "program": "dft", "known_error": "In our tests on 74 crystals, 83 quadrupole couplings of various elements lay typically 10% from the measured ones, and within 25% four times in five, though small ones can be far off."}, "notes": ["The gradients are for atoms at rest. Vzz is the tensor's principal value of largest size. A coupling is the size of eQVzz/h, for the isotope's tabulated quadrupole moment Q (Stone, IAEA, INDC(NDS)-0833, 2021). A site's number counts its element's sites in the structure's order.", "Spin–orbit coupling is left out, which can move the gradients at and beside Sn. In our tests it moved some heavy elements' by next to nothing, and Bi's in Bi₂Se₃ by over half.", "The remaining notes are on the crystal's structure and ground state.", "r²SCAN+rVV10 puts Cu's and Ag's filled d levels too high, so such a compound's gap is typically 1 to 2 eV too narrow, and can close."], "caution": "Some of these results are doubtful; see the notes after them.", "structure": {"cell": {"a": 4.485, "b": 19.133, "c": 13.789}, "sites": [["Rb", "4a", 0, 0.1111, 0], ["Rb", "4a", 0, 0.1288, 0.383], ["Ag", "4a", 0, 0.4871, 0.2286], ["Sn", "4a", 0, 0.2053, 0.6833], ["Br", "4a", 0, 0.0516, 0.6391], ["Br", "4a", 0, 0.2882, 0.0391], ["Br", "4a", 0, 0.3059, 0.3294], ["Br", "4a", 0, 0.36, 0.689], ["Br", "4a", 0, 0.4969, 0.9166]], "relaxed_in": "r²SCAN+rVV10", "starting_structure": "a calculated one from the Alexandria database"}, "values": {"sites": {"Rb1": {"Vzz_1e21_V_per_m2": -2.57, "asymmetry": 0.71, "isotope": "87Rb", "quadrupole_coupling_size_MHz": 8.29, "highest_NQR_line_MHz": 4.48}, "Rb2": {"Vzz_1e21_V_per_m2": 2.09, "asymmetry": 0.73, "isotope": "87Rb", "quadrupole_coupling_size_MHz": 6.74, "highest_NQR_line_MHz": 3.66}, "Ag": {"Vzz_1e21_V_per_m2": 9.12, "asymmetry": 0.43}, "Sn": {"Vzz_1e21_V_per_m2": 2.44, "asymmetry": 0.94}, "Br1": {"Vzz_1e21_V_per_m2": -10.1, "asymmetry": 0.36, "Vzz_axis": "at 65° to its shortest bond (to Ag)", "isotope": "79Br", "quadrupole_coupling_size_MHz": 75.4, "highest_NQR_line_MHz": 38.5}, "Br2": {"Vzz_1e21_V_per_m2": -14.3, "asymmetry": 0.45, "Vzz_axis": "along b", "isotope": "79Br", "quadrupole_coupling_size_MHz": 107, "highest_NQR_line_MHz": 55.2}, "Br3": {"Vzz_1e21_V_per_m2": -12.3, "asymmetry": 0.4, "Vzz_axis": "at 89° to its shortest bond (to Sn)", "isotope": "79Br", "quadrupole_coupling_size_MHz": 91.7, "highest_NQR_line_MHz": 47.0}, "Br4": {"Vzz_1e21_V_per_m2": 18.0, "asymmetry": 0.16, "Vzz_axis": "along b (along its bonds to Ag and Sn)", "isotope": "79Br", "quadrupole_coupling_size_MHz": 134, "highest_NQR_line_MHz": 67.5}, "Br5": {"Vzz_1e21_V_per_m2": 15.5, "asymmetry": 0.05, "Vzz_axis": "along c (towards a neighbouring Ag)", "isotope": "79Br", "quadrupole_coupling_size_MHz": 116, "highest_NQR_line_MHz": 57.9}}}, "ground_state": {"method": "r²SCAN+rVV10", "program": "dft", "energy_above_hull_meV_per_atom": 25, "magnetic_order": "none"}, "notes_on_the_results": {"notes": ["By Löwdin's projections, Br2's p orbital along the axis of Vzz holds 1.94 electrons, and the two across it 1.78 each on average; Br4's p orbital along the axis of Vzz holds 1.74 electrons, and the two across it 1.93 each on average; Br5's p orbital along the axis of Vzz holds 1.83 electrons, and the two across it 1.94 each on average. These counts move charge from anions to cations, so they compare only between sites with like neighbours, and to about 0.03 electron. In our tests an imbalance of under 0.2 electron followed the gradient poorly.", "Where the asymmetry is near 1, Vzz's sign and axis say little.", "The remaining notes are on the crystal's structure and ground state.", "The crystal's relaxation moved far from the starting structure."]}, "run_times": {"this_property": ["r²SCAN+rVV10 single point with electric field gradients (18 atoms, 80 k-points): 26 s on 16 vCPUs (Intel Xeon).", "r²SCAN+rVV10 single point (18 atoms, 80 k-points): 29 s on 16 vCPUs (Intel Xeon).", "Together these used 15 vCPU-minutes."]}}